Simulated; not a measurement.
{"formula": "Cu2HfSe3", "space_group": "C2/m", "property": "point defect", "of": {"defect": "interstitial Hf"}, "method": {"name": "r²SCAN supercell at one k-point, searched from several starting structures in PBEsol, corrected for its size, and set against HSE06's band edges", "program": "VASP 6.6.1, with our DFT code for the band edges and the permittivity, our DFT code for the search for higher spins, and pydefect 0.10.1 for the correction"}, "notes": ["Charges from +4 to +2 were calculated, in a supercell of 48 atoms whose images lie 10.3 Å apart. There, at one mean-value k-point, away from Γ, VASP relaxed seven defect structures with PBEsol, and then, with r²SCAN, the best at each charge that the defect held. A relaxation stops, often at its first step in the second functional, once it is predicted to gain under 4 meV more in the first or 8 meV in the second, and that gain is counted. One that runs out of steps may have up to 50 meV left. The size correction (after Kumagai and Oba) uses a static permittivity of 10 to 22 by axis.", "The remaining notes are on the crystal's structure and ground state.", "r²SCAN puts Cu's and Ag's filled d levels too high, so such a compound's gap is typically 0.6 to 1.1 eV too narrow, and can close."], "caution": "Some of these results are doubtful; see the notes after them.", "structure": {"cell": {"a": 19.151, "b": 3.855, "c": 6.842, "beta": 96.83}, "sites": [["Cu", "4i", 0.045, 0, 0.1596], ["Cu", "4i", 0.2906, 0, 0.5587], ["Hf", "4i", 0.3524, 0, 0.9525], ["Se", "4i", 0.0848, 0, 0.8328], ["Se", "4i", 0.2459, 0, 0.2153], ["Se", "4i", 0.4161, 0, 0.6451]], "relaxed_in": "r²SCAN", "starting_structure": "a calculated one, made by putting other elements into a structure from the Materials Project or the Crystallography Open Database and relaxing it with the learned potential PET-OMat"}, "values": {"host_band_gap_eV": 1.27, "stable_charges": null, "transition_levels": [{"charges": "+4/+3", "above_valence_band_eV": 0.72, "below_conduction_band_eV": 0.55}, {"charges": "+3/+1", "above_valence_band_eV": null, "below_conduction_band_eV": null}], "formation_energy_with_fermi_level_at_valence_band_top_eV": {"+4": 1.06, "+3": 1.78, "+1": null}, "formation_energy_with_fermi_level_in_mid_gap_eV": 3.6, "growth_for_these_energies": {"favours_the_defect": "most", "chemical_potentials_from_elements_at_0_K_eV": {"Hf": -3.7}, "in_equilibrium_with": ["elemental Cu", "solid HfSe₂ from the Materials Project"]}, "opposite_growth": {"chemical_potentials_from_elements_at_0_K_eV": {"Hf": -3.72}, "in_equilibrium_with": ["solid Cu₃Se₂ from the Materials Project", "solid HfSe₂ from the Materials Project"], "adds_to_formation_energy_eV": 0.02}, "unpaired_electrons": {"+4": 0, "+3": 1}}, "ground_state": {"method": "r²SCAN", "program": "our DFT code", "energy_above_hull_meV_per_atom": 0, "magnetic_order": "none"}, "notes_on_the_results": {"notes": ["Aligned by the mean electrostatic potential, HSE06's valence-band top lies 0.42 eV below r²SCAN's, and its conduction-band bottom 0.10 eV above r²SCAN's, whose gap is 0.75 eV with the supercell's settings. These values leave out spin–orbit coupling, which narrows the ground state's gap by 0.04 eV. Unless it is said below, a deep level stays put while those edges move, so its depth changes by that edge's shift.", "At a charge of +3 the electron has a wide orbital made of the band's own states, so that electron's energy is counted from the conduction-band bottom, and moves with it from r²SCAN to HSE06.", "At a charge of +4, it has 6 Se at 2.67 to 2.74 Å and 2 Cu at 2.74 Å. At a charge of +3, with one unpaired electron and 52% of the atoms' spin on one Hf, it has 6 Se at 2.68 to 2.74 Å and 2 Cu at 2.76 Å. At a charge of +2, it has 6 Se at 2.68 to 2.76 Å and 2 Cu at 2.73 Å.", "From its element at 0 K, whatever else that would form, it costs 3.70 eV less.", "Where a closed shell's last filled and first empty orbitals lay close in energy and were at least partly localised, our DFT code relaxed it in r²SCAN both without spin and as a triplet. For the charge of +2, where they lay 0.11 eV apart, the triplet was then relaxed in VASP too, and there it puts an electron into the conduction band, and so isn't counted as a state of the defect; its total energy is 0.09 eV lower than the closed shell's. With the true, wider gap the defect might hold such a triplet, so the spin at +2 is unsure in r²SCAN. No state with opposed spins and no net moment was sought.", "For the charge of +2 the higher spin is passed over only for how its spread carriers are counted. With the true, wider gap the defect might hold them otherwise than in r²SCAN, and that spin might then be the lower. So the energy at a charge of +2 turns on that, and isn't settled. That leaves the list of stable charges and the level (+3/+1) unsettled.", "The following capture's numbers are only for information, and aren't settled, since a carrier has a wide orbital, which so small a cell confines. At a charge of +3 the defect can capture a hole from the valence-band top, which frees 0.72 eV. The atoms then move, by 1.0 amu^½ Å in mass-weighted distance, and give 0.14 eV to phonons, so the emission peaks at 0.57 eV. Of that relaxation, 0.12 eV is the correction for the cell's size, mostly for the ions' polarisation beyond it. The motion and its forces are only those within the cell. They relax too little within the cell for the phonons' energy to be told from noise, but by a classical estimate the band is 0.20 eV wide at half its height at 300 K. As it came, that energy is 23 meV, for a Huang–Rhys factor of 6.4, which is only for information. The two states' parabolas cross 0.57 eV up, which is the classical barrier to capture without light. Any error in HSE06's gap passes into these energies.", "Where Hf has a partly filled d or f shell, its levels are less sure, since r²SCAN misplaces such a shell. No run was made at a charge of +1 and 0, so a deeper state there isn't ruled out. No run was made at a negative charge, since the search stops where PBEsol shows no level of the defect's own for more electrons, so such a state isn't ruled out.", "This method gives each carrier all of its band edge's move from r²SCAN to HSE06, or none of it, though a carrier may really take a part. Carriers in a wide orbital are given all of it, which raises the calculated state by 0.2 eV at a charge of +2, and may be too much. That leaves the same results unsettled.", "No charge more negative than +1 was calculated. The defect may rearrange again to take more carriers, so which of those are stable isn't known.", "These numbers aren't settled, and are only for information. The charges that came out stable are +4, +3, +1 and 0. With the Fermi level at the valence-band top, the formation energy came out at 2.94 eV at a charge of +2, 3.98 eV at +1 and 5.20 eV at 0. Counted from the valence-band top, the runs put the level (+3/+1) at 1.10 eV and the level (+1/0) at 1.21 eV.", "The size correction reaches 2.8 eV, so the energy at a charge of +4 and +3 is less sure. Each charge's spin was chosen at a k-point that splits degenerate levels, and in PBEsol unless another came close there or a triplet was run as above, so a higher one may be the true one. Only its likeliest places were calculated, so a lower one may have been missed. Only the nearest neighbours are listed, so longer bonds may be left out."], "on_the_method": {"known_error": "This sort of defect wasn't checked systematically, but donors' levels deeper than 0.1 eV were 0.4 eV from measured ones on average, and anion vacancies' 0.6 eV; formation energies were 0.5 eV off for Schottky and Frenkel pairs, nearly all in halides, and a like calculation of neutral oxygen vacancies was 0.8 eV off."}}, "run_times": {"this_property": ["Our DFT code, r²SCAN single point (12 atoms, 36 k-points): 31 s on 4 vCPUs (Intel Xeon).", "Our DFT code, HSE06 single point with band energies (12 atoms, 64 k-points, bands at 3 k-points): 5.1 min on 16 vCPUs (Intel Xeon).", "Our DFT code, r²SCAN single point with band energies (12 atoms, 100 k-points, bands at 4 k-points): 23 s on 4 vCPUs (Intel Xeon).", "Our DFT code, r²SCAN DFPT Γ-point phonons, permittivity and Born charges with their ground state (12 atoms, 135 k-points, 600-point k-mesh for the density and further k-points of its own for the field's response): 11 min on 16 vCPUs (Intel Xeon).", "pydefect, finite-size charge corrections, 14 runs: 1 to 3 s each on 4 vCPUs (AMD EPYC), summing to 31 s.", "Our DFT code, r²SCAN relaxation of a supercell's atoms, to compare its spins, 2 runs (49 atoms, 1 k-point, 2 steps): 66 s and 2.7 min (spin-polarised) on 4 vCPUs (Intel Xeon).", "Its runs, timed or not, include those on the perfect crystal, and any on an element, but not those behind its hull of competing phases."]}}